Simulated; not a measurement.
{"material": "amorphous Sc₀.₅Ti₀.₅O₁.₂₇N₀.₃₂ on monolayer WS₂", "family": "amorphous insulators on monolayer channels", "design": {"channel": "WS2", "host": "Ti", "guest": "Sc", "share": 0.5, "nitrogen": 0.2}, "what": "one periodic stack of amorphous Sc₀.₅Ti₀.₅O₁.₂₇N₀.₃₂ and monolayer WS₂, with two interfaces", "formula": "Sc23Ti23W12H8N15O62S24", "method": "A stack is periodic, with one perfect trigonal prismatic sheet of 12 formula units between the two faces of a film of the insulator. The film was melted and quenched alone by the learned potential PET-MAD, with every mass set to 25 u, and four hydrogens on each face, which extra anions balance (two H₂O in an oxide). Restraints kept it within 21 Å, the anions apart, and each hydrogen on an anion near its face. That potential, with D3's dispersion, laid the sheet on the film and set the stack's height. Then r²SCAN+rVV10 relaxed its atoms for up to about eight steps at Γ, and r²SCAN at one other k-point lined up the sheet and the film's middle by the potentials at their atoms. The insulator's edges are medians over 6 cells of the glass alone, which PET-MAD quenched and r²SCAN relaxed. They are from PBE0 with 1/ε∞ of exact exchange, in one snapshot of PET-MAD's zero-point and 300 K vibrations. The sheet is cut from the 2H crystal, as r²SCAN+rVV10 relaxes that. Its edges are the free sheet's in HSE06, each moved as spin–orbit coupling moves r²SCAN's. The code is our DFT code, but for the crystal, the spin–orbit shifts and the glass's ε∞, which are VASP's.", "check_against_measurements": {"summary": "This method failed its check, against 20 barriers for holes by photoemission on MoS₂ and WS₂ of one or more layers. A change of insulator was 1.31 eV off (root mean square), where 0.5 was allowed and predicting no change gives 1.28. The values were 1.0 eV off, and the worst, one each of TiO₂ and ZnO, 2.5 eV. Three changes of channel on silica were 0.95 eV off, against 0.57. Six conduction edges by internal photoemission were from 0.4 eV too low to 1.4 eV too high. These figures are from before hydrogen was tethered to the anions in the melt. The channel's gap, which the barrier for electrons subtracts, is unchecked, as are the density, the permittivity and the bonds.", "properties": {}}, "caveats": ["The barriers rest on the dipoles of the film's faces, which the potential and the assumed amount of hydrogen set, and the standard errors leave that out. The potential feels no long-range field, and nothing keeps a film unpolarised. So a stack's barriers are for the film's middle, between faces whose own can differ by 2 eV. An insulator that is grown on a sheet may meet it quite differently, and its screening of the sheet's gap isn't included.", "A stack has a gap if r²SCAN gives it over 0.3 eV at its one k-point. The others are averaged in, and the mean is unsound if they are the majority.", "By our own rule, a cell is partly crystallised if its cations' strongest Bragg peak is over half a perfect crystal's. Glassy ones have 0.15 to 0.4 of it, and some lie between.", "The hybrid's gaps of these glasses can miss those of real films by about 2 eV either way. Silica's is 9.9 eV against a measured 8.9 (Afanas'ev and Stesmans, 2000).", "The quick quench leaves defects in some films, such as molecules of water, or silicon with under four anions."], "this_stack": {"electron_barrier_ev": 0.867, "hole_barrier_ev": 1.048, "r2scan_gap_at_one_k_point_ev": 2.467}, "mean_of_all_stacks": {"electron_barrier_ev": 0.72, "hole_barrier_ev": 1.196, "percent_with_a_gap": 100.0}, "partly_crystallised": false, "strongest_bragg_peak_of_the_cations": 0.221, "closest_pair_across_without_hydrogen": {"atoms": "S–O", "angstrom": 2.92}, "hydrogens_on_no_anion": 0, "oxygens_with_two_or_more_hydrogens": 0, "quench_ps": 13.8, "structure_from_learned_potential": {"lattice_angstrom": [[10.97, 0.0, 0.0], [-5.485, 9.5, 0.0], [0.0, 0.0, 25.242]], "sites_fractional": [["W", 0.1587, 0.6631, 0.0605], ["S", 0.8259, 0.3306, 0.9981], ["S", 0.8254, 0.3304, 0.1214], ["W", 0.3256, 0.9966, 0.061], ["S", 0.9927, 0.6639, 0.9987], ["S", 0.9923, 0.6634, 0.1225], ["W", 0.1591, 0.1635, 0.0609], ["S", 0.8259, 0.8296, 0.9985], ["S", 0.8256, 0.8303, 0.1216], ["W", 0.325, 0.4962, 0.0604], ["S", 0.9931, 0.1632, 0.9984], ["S", 0.991, 0.1626, 0.1222], ["W", 0.4918, 0.8295, 0.0602], ["S", 0.1589, 0.4967, 0.9983], ["S", 0.1582, 0.4964, 0.1222], ["W", 0.492, 0.3302, 0.0605], ["S", 0.1576, 0.9954, 0.0001], ["S", 0.1588, 0.9968, 0.123], ["W", 0.6584, 0.663, 0.0604], ["S", 0.3251, 0.3293, 0.9987], ["S", 0.3258, 0.3304, 0.1225], ["W", 0.8255, 0.9967, 0.0599], ["S", 0.4919, 0.6629, 0.9984], ["S", 0.492, 0.6635, 0.1219], ["W", 0.6588, 0.1641, 0.0598], ["S", 0.3253, 0.8305, 0.9988], ["S", 0.326, 0.83, 0.1224], ["W", 0.8255, 0.4974, 0.0603], ["S", 0.4911, 0.1633, 0.9987], ["S", 0.4931, 0.164, 0.1222], ["W", 0.992, 0.8294, 0.061], ["S", 0.6583, 0.4965, 0.9986], ["S", 0.6588, 0.4973, 0.1224], ["W", 0.9924, 0.33, 0.06], ["S", 0.6586, 0.9967, 0.9982], ["S", 0.6588, 0.998, 0.121], ["O", 0.5756, 0.623, 0.5888], ["Sc", 0.466, 0.2227, 0.3366], ["Sc", 0.4166, 0.8757, 0.5468], ["Ti", 0.1544, 0.3751, 0.4584], ["O", 0.6621, 0.3327, 0.3046], ["Ti", 0.1795, 0.1391, 0.416], ["N", 0.2919, 0.6839, 0.5894], ["N", 0.3387, 0.3645, 0.5849], ["O", 0.3162, 0.053, 0.2955], ["O", 0.4442, 0.7331, 0.3901], ["Ti", 0.3282, 0.8938, 0.3164], ["O", 0.7293, 0.4211, 0.8651], ["O", 0.7638, 0.536, 0.4], ["Ti", 0.7413, 0.4911, 0.7981], ["N", 0.4301, 0.0735, 0.7138], ["O", 0.2572, 0.5669, 0.4822], ["O", 0.3595, 0.1559, 0.4049], ["N", 0.0091, 0.1319, 0.4528], ["Ti", 0.3034, 0.2205, 0.5353], ["O", 0.8266, 0.182, 0.2299], ["O", 0.7989, 0.9645, 0.5187], ["O", 0.5303, 0.7839, 0.5271], ["Ti", 0.6432, 0.0954, 0.4112], ["O", 0.6693, 0.8371, 0.2163], ["Ti", 0.5974, 0.8394, 0.3346], ["O", 0.0032, 0.5633, 0.5625], ["Sc", 0.3624, 0.8998, 0.6647], ["O", 0.613, 0.6833, 0.3303], ["N", 0.1258, 0.9699, 0.4513], ["Sc", 0.7382, 0.2016, 0.3015], ["O", 0.5131, 0.9953, 0.6092], ["Ti", 0.0991, 0.2512, 0.7131], ["Sc", 0.4298, 0.4235, 0.7519], ["N", 0.7031, 0.4765, 0.5165], ["O", 0.9776, 0.3686, 0.4602], ["O", 0.7347, 0.2129, 0.5502], ["Sc", 0.2482, 0.0853, 0.7004], ["O", 0.223, 0.387, 0.3929], ["O", 0.4098, 0.2507, 0.8089], ["O", 0.4214, 0.3059, 0.689], ["O", 0.9984, 0.9783, 0.8365], ["Ti", 0.5574, 0.8003, 0.4492], ["N", 0.8778, 0.7966, 0.5709], ["O", 0.6739, 0.1059, 0.7952], ["O", 0.0104, 0.6098, 0.4506], ["O", 0.6025, 0.5274, 0.7936], ["Sc", 0.046, 0.9458, 0.6199], ["O", 0.1035, 0.3876, 0.6555], ["O", 0.2837, 0.2956, 0.4748], ["Sc", 0.9304, 0.9557, 0.7588], ["O", 0.5014, 0.5652, 0.6907], ["O", 0.2781, 0.1127, 0.8996], ["Sc", 0.0113, 0.7643, 0.4076], ["N", 0.6864, 0.2693, 0.4442], ["Sc", 0.1126, 0.579, 0.6349], ["N", 0.6974, 0.9426, 0.4065], ["O", 0.8207, 0.5963, 0.2569], ["Sc", 0.3809, 0.581, 0.5503], ["N", 0.8306, 0.23, 0.3741], ["O", 0.1061, 0.3393, 0.5355], ["O", 0.1663, 0.3253, 0.8568], ["O", 0.7364, 0.8268, 0.7513], ["O", 0.2345, 0.9671, 0.6308], ["Ti", 0.9735, 0.9624, 0.4942], ["N", 0.1821, 0.7205, 0.7091], ["Sc", 0.8965, 0.0812, 0.3752], ["O", 0.9607, 0.5195, 0.3473], ["Ti", 0.0068, 0.7159, 0.7147], ["Ti", 0.8235, 0.0006, 0.2386], ["Ti", 0.717, 0.8141, 0.5697], ["O", 0.0809, 0.0768, 0.3518], ["O", 0.2494, 0.6217, 0.8195], ["N", 0.1267, 0.1588, 0.6577], ["Sc", 0.8972, 0.1918, 0.5157], ["Sc", 0.1928, 0.1608, 0.8432], ["Sc", 0.3234, 0.981, 0.4464], ["N", 0.5578, 0.6199, 0.4515], ["O", 0.453, 0.8392, 0.2933], ["O", 0.9348, 0.6055, 0.6553], ["Sc", 0.8282, 0.5819, 0.5841], ["O", 0.2355, 0.8197, 0.5044], ["Ti", 0.1261, 0.6281, 0.506], ["Ti", 0.4974, 0.4563, 0.6319], ["O", 0.5404, 0.0724, 0.3504], ["Ti", 0.7126, 0.5967, 0.4606], ["O", 0.4331, 0.1617, 0.52], ["Ti", 0.6351, 0.284, 0.513], ["O", 0.2409, 0.8528, 0.3815], ["O", 0.1608, 0.1511, 0.7601], ["N", 0.0264, 0.8906, 0.7035], ["O", 0.4564, 0.8194, 0.7239], ["O", 0.8654, 0.7826, 0.4568], ["O", 0.5035, 0.9641, 0.4635], ["Ti", 0.8043, 0.2248, 0.7537], ["Ti", 0.1436, 0.4347, 0.8107], ["Sc", 0.6024, 0.7763, 0.6983], ["O", 0.166, 0.7891, 0.2764], ["O", 0.6426, 0.4182, 0.6256], ["Sc", 0.5886, 0.26, 0.683], ["Ti", 0.111, 0.2718, 0.6032], ["Sc", 0.4842, 0.0991, 0.7903], ["O", 0.2392, 0.4188, 0.7522], ["O", 0.9798, 0.9872, 0.2412], ["Ti", 0.3038, 0.7621, 0.7692], ["O", 0.9061, 0.6389, 0.7767], ["O", 0.3305, 0.9096, 0.8077], ["Sc", 0.0888, 0.9505, 0.2935], ["Sc", 0.7247, 0.0948, 0.6179], ["Sc", 0.4344, 0.5381, 0.3834], ["O", 0.7459, 0.2096, 0.6804], ["O", 0.1161, 0.0821, 0.5512], ["O", 0.486, 0.4128, 0.342], ["N", 0.7658, 0.0043, 0.306], ["O", 0.9569, 0.7667, 0.3315], ["O", 0.009, 0.5046, 0.24], ["O", 0.9608, 0.3706, 0.7877], ["Ti", 0.867, 0.403, 0.4113], ["Sc", 0.6916, 0.5402, 0.3255], ["O", 0.7061, 0.8967, 0.6316], ["O", 0.685, 0.3332, 0.754], ["Ti", 0.9955, 0.622, 0.289], ["O", 0.9152, 0.1363, 0.7347], ["O", 0.9204, 0.1544, 0.5935], ["H", 0.5748, 0.8203, 0.221], ["H", 0.8674, 0.2526, 0.2023], ["H", 0.7897, 0.5285, 0.2285], ["H", 0.0648, 0.5313, 0.208], ["H", 0.7911, 0.3905, 0.8791], ["H", 0.4687, 0.3022, 0.8388], ["H", 0.9519, 0.9128, 0.8649], ["H", 0.2786, 0.0293, 0.9104]]}, "structure_after_r2scan": {"lattice_angstrom": [[10.97, 0.0, 0.0], [-5.485, 9.5, 0.0], [0.0, 0.0, 25.242]], "sites_fractional": [["W", 0.1459, 0.6504, 0.0421], ["S", 0.8133, 0.3177, 0.9801], ["S", 0.8125, 0.3173, 0.1044], ["W", 0.313, 0.984, 0.0421], ["S", 0.9788, 0.65, 0.9799], ["S", 0.9793, 0.6504, 0.1044], ["W", 0.1456, 0.1503, 0.0424], ["S", 0.8124, 0.8169, 0.9798], ["S", 0.8132, 0.8172, 0.1042], ["W", 0.3127, 0.4837, 0.042], ["S", 0.9791, 0.1503, 0.9802], ["S", 0.9783, 0.1497, 0.1047], ["W", 0.479, 0.8172, 0.0417], ["S", 0.1458, 0.4838, 0.9799], ["S", 0.1463, 0.4839, 0.1043], ["W", 0.4793, 0.317, 0.0425], ["S", 0.1453, 0.9834, 0.9804], ["S", 0.146, 0.9834, 0.1044], ["W", 0.6459, 0.6507, 0.0424], ["S", 0.3128, 0.3162, 0.9801], ["S", 0.3123, 0.3172, 0.1045], ["W", 0.8121, 0.9834, 0.0421], ["S", 0.4793, 0.6502, 0.9798], ["S", 0.4791, 0.651, 0.1042], ["W", 0.646, 0.1508, 0.0419], ["S", 0.3121, 0.817, 0.9796], ["S", 0.3129, 0.8172, 0.1041], ["W", 0.8124, 0.484, 0.0423], ["S", 0.4802, 0.1512, 0.9801], ["S", 0.4795, 0.1501, 0.1045], ["W", 0.9789, 0.8167, 0.0422], ["S", 0.6453, 0.484, 0.9805], ["S", 0.646, 0.4841, 0.1047], ["W", 0.9795, 0.3172, 0.0423], ["S", 0.646, 0.984, 0.9795], ["S", 0.645, 0.9844, 0.1035], ["O", 0.5827, 0.6243, 0.5902], ["Sc", 0.4641, 0.2221, 0.3425], ["Sc", 0.415, 0.868, 0.5523], ["Ti", 0.1481, 0.3667, 0.462], ["O", 0.6611, 0.3326, 0.3099], ["Ti", 0.1755, 0.1345, 0.4225], ["N", 0.2755, 0.6608, 0.5814], ["N", 0.3413, 0.3676, 0.5901], ["O", 0.3154, 0.0515, 0.3009], ["O", 0.4435, 0.7288, 0.3935], ["Ti", 0.3295, 0.8928, 0.3217], ["O", 0.7347, 0.4317, 0.8694], ["O", 0.7682, 0.5366, 0.4056], ["Ti", 0.7575, 0.5134, 0.8035], ["N", 0.4319, 0.0924, 0.7263], ["O", 0.2561, 0.5592, 0.4816], ["O", 0.3564, 0.1524, 0.4105], ["N", 0.0075, 0.1276, 0.4586], ["Ti", 0.3016, 0.2187, 0.542], ["O", 0.8577, 0.2152, 0.24], ["O", 0.8015, 0.9679, 0.5249], ["O", 0.5337, 0.7843, 0.5311], ["Ti", 0.6443, 0.0972, 0.4162], ["O", 0.7121, 0.8956, 0.203], ["Ti", 0.5972, 0.8368, 0.339], ["O", 0.9978, 0.5631, 0.5683], ["Sc", 0.3718, 0.9233, 0.6769], ["O", 0.6156, 0.6836, 0.3328], ["N", 0.1233, 0.9646, 0.4583], ["Sc", 0.7333, 0.1991, 0.307], ["O", 0.5087, 0.9789, 0.617], ["Ti", 0.0916, 0.2594, 0.7194], ["Sc", 0.4388, 0.4485, 0.7563], ["N", 0.7005, 0.4741, 0.5224], ["O", 0.972, 0.3579, 0.4645], ["O", 0.7286, 0.2084, 0.5555], ["Sc", 0.2553, 0.1061, 0.7066], ["O", 0.2206, 0.3711, 0.3972], ["O", 0.4168, 0.2847, 0.8112], ["O", 0.4257, 0.3231, 0.6961], ["O", 0.0105, 0.9844, 0.8451], ["Ti", 0.555, 0.801, 0.4528], ["N", 0.8843, 0.8043, 0.5761], ["O", 0.6654, 0.1243, 0.8054], ["O", 0.0118, 0.6005, 0.4557], ["O", 0.6192, 0.549, 0.7952], ["Sc", 0.0498, 0.9545, 0.6277], ["O", 0.0995, 0.3959, 0.6621], ["O", 0.2829, 0.2928, 0.4814], ["Sc", 0.9373, 0.9634, 0.767], ["O", 0.508, 0.583, 0.6935], ["O", 0.3226, 0.0801, 0.8714], ["Sc", 0.009, 0.7542, 0.4151], ["N", 0.6841, 0.2689, 0.4488], ["Sc", 0.1126, 0.5854, 0.6383], ["N", 0.6972, 0.9389, 0.4105], ["O", 0.8218, 0.5892, 0.2617], ["Sc", 0.3893, 0.5711, 0.545], ["N", 0.8266, 0.2263, 0.3791], ["O", 0.1078, 0.3385, 0.5395], ["O", 0.175, 0.3242, 0.8648], ["O", 0.7433, 0.8365, 0.759], ["O", 0.2459, 0.9893, 0.6389], ["Ti", 0.9739, 0.9557, 0.5016], ["N", 0.1901, 0.7263, 0.711], ["Sc", 0.8953, 0.0788, 0.3798], ["O", 0.9613, 0.5116, 0.3513], ["Ti", 0.0162, 0.7269, 0.7204], ["Ti", 0.8511, 0.0311, 0.2443], ["Ti", 0.7213, 0.8188, 0.5752], ["O", 0.0767, 0.0678, 0.3586], ["O", 0.255, 0.618, 0.8274], ["N", 0.1235, 0.1689, 0.6644], ["Sc", 0.8968, 0.1891, 0.5216], ["Sc", 0.2047, 0.1667, 0.8448], ["Sc", 0.3226, 0.9791, 0.4516], ["N", 0.5501, 0.6134, 0.4579], ["O", 0.4553, 0.8402, 0.2979], ["O", 0.9392, 0.6185, 0.6608], ["Sc", 0.8286, 0.5863, 0.5901], ["O", 0.2368, 0.8178, 0.5088], ["Ti", 0.1373, 0.6267, 0.5162], ["Ti", 0.5014, 0.4659, 0.6369], ["O", 0.5387, 0.0721, 0.3559], ["Ti", 0.7084, 0.5916, 0.4658], ["O", 0.431, 0.1597, 0.5252], ["Ti", 0.6322, 0.2813, 0.518], ["O", 0.2394, 0.8508, 0.3864], ["O", 0.1553, 0.1566, 0.7671], ["N", 0.0353, 0.9018, 0.7102], ["O", 0.4641, 0.8281, 0.7293], ["O", 0.8622, 0.7754, 0.4641], ["O", 0.5029, 0.9601, 0.4674], ["Ti", 0.7994, 0.2307, 0.7622], ["Ti", 0.1466, 0.433, 0.8195], ["Sc", 0.6151, 0.7927, 0.7043], ["O", 0.1673, 0.7867, 0.2817], ["O", 0.6464, 0.4263, 0.6334], ["Sc", 0.5954, 0.2792, 0.6946], ["Ti", 0.112, 0.283, 0.6095], ["Sc", 0.4634, 0.0943, 0.8062], ["O", 0.2383, 0.4238, 0.7583], ["O", 0.9994, 0.0046, 0.2471], ["Ti", 0.3064, 0.75, 0.7725], ["O", 0.9264, 0.6615, 0.7851], ["O", 0.3263, 0.8914, 0.8099], ["Sc", 0.0911, 0.9473, 0.3003], ["Sc", 0.7221, 0.0981, 0.6244], ["Sc", 0.4276, 0.532, 0.3885], ["O", 0.7326, 0.2032, 0.6891], ["O", 0.1142, 0.083, 0.5576], ["O", 0.4903, 0.4145, 0.3494], ["N", 0.766, 0.0014, 0.3088], ["O", 0.9557, 0.7567, 0.3368], ["O", 0.0148, 0.5049, 0.2421], ["O", 0.9659, 0.369, 0.7959], ["Ti", 0.869, 0.4067, 0.4176], ["Sc", 0.695, 0.5414, 0.3309], ["O", 0.7175, 0.9047, 0.6372], ["O", 0.719, 0.3669, 0.7575], ["Ti", 0.9971, 0.6195, 0.2947], ["O", 0.9091, 0.1387, 0.7411], ["O", 0.9208, 0.1663, 0.6003], ["H", 0.614, 0.8564, 0.2119], ["H", 0.9252, 0.3145, 0.2325], ["H", 0.7877, 0.5132, 0.2364], ["H", 0.071, 0.5549, 0.2118], ["H", 0.7934, 0.3949, 0.8816], ["H", 0.4814, 0.3379, 0.8396], ["H", 0.9643, 0.9151, 0.8724], ["H", 0.2759, 0.9832, 0.8827]]}, "definitions": "The barrier for holes is the channel's valence edge less the insulator's, and that for electrons is the insulator's conduction edge less the channel's. By our own rule, the glass's valence edge passes over one filled level for every 20 anions, which in oxides usually puts it 0.2 to 0.7 eV under the highest, and with nitrogen can put it further. Its conduction edge passes over up to as many empty levels that are spread over fewer than ten atoms.", "run_times": ["r²SCAN and HSE06 on the channel in our DFT code, 2 runs (3 to 12 atoms): 22 to 28 s each on 16 vCPUs (AMD EPYC, Intel Xeon).", "melt, quench and vibrations of the glass with PET-MAD, 6 runs (109 atoms): 969 to 2,517 s each on 4 vCPUs (AMD EPYC, Intel Xeon).", "r²SCAN relaxation of the glass in our DFT code, 6 runs (109 atoms): 212 to 484 s each on 16 vCPUs (AMD EPYC).", "levels of the glass in our DFT code, once with HSE06 and twice with dielectric-dependent PBE0, 6 runs (109 atoms): 294 to 658 s each on 16 vCPUs (AMD EPYC, Intel Xeon).", "melt and quench of the film with PET-MAD, 16 runs (131 atoms): 797 to 1,098 s each on 4 vCPUs (Intel Xeon).", "relaxation of the sheet on the film with PET-MAD and D3, 16 runs (167 atoms): 340 to 648 s each on 4 vCPUs (AMD EPYC, Intel Xeon).", "r²SCAN+rVV10 relaxation of the stack in our DFT code, 16 runs (167 atoms): 54 to 185 s each on 16 vCPUs (AMD EPYC, Intel Xeon)."]}